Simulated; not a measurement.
{"formula": "HfTi2Rh5", "space_group": "Pbam", "property": "electric field gradients and quadrupole couplings", "method": {"name": "r²SCAN", "program": "dft", "known_error": "In our tests on 74 crystals, 83 quadrupole couplings of various elements lay typically 10% from the measured ones, and within 25% four times in five, though small ones can be far off."}, "notes": ["The gradients are for atoms at rest. Vzz is the tensor's principal value of largest size. A coupling is the size of eQVzz/h, for the isotope's tabulated quadrupole moment Q (Stone, IAEA, INDC(NDS)-0833, 2021). A site's number counts its element's sites in the structure's order.", "Spin–orbit coupling is left out, which can move the gradients at and beside Hf. In our tests it moved some heavy elements' by next to nothing, and Bi's in Bi₂Se₃ by over half."], "caution": "Some of these results are doubtful; see the notes after them.", "values": {"sites": {"Hf": {"Vzz_1e21_V_per_m2": 5.87, "asymmetry": 0.33, "isotope": "177Hf", "quadrupole_coupling_size_MHz": 478, "highest_NQR_line_MHz": 101}, "Ti": {"Vzz_1e21_V_per_m2": 1.11, "asymmetry": 0.87, "Vzz_axis": "at 53° to its shortest bond (to Rh)", "isotope": "49Ti", "quadrupole_coupling_size_MHz": 6.63, "highest_NQR_line_MHz": 1.3}, "Rh1": {"Vzz_1e21_V_per_m2": 5.75, "asymmetry": 0.8}, "Rh2": {"Vzz_1e21_V_per_m2": -6.8, "asymmetry": 0.17}, "Rh3": {"Vzz_1e21_V_per_m2": -4.06, "asymmetry": 0.05}}}, "structure": {"cell": {"a": 5.46, "b": 10.633, "c": 4.144}, "sites": [["Hf", "2a", 0, 0, 0], ["Ti", "4h", 0.1582, 0.3535, 0.5], ["Rh", "2c", 0, 0.5, 0], ["Rh", "4g", 0.1007, 0.7588, 0], ["Rh", "4h", 0.1975, 0.1121, 0.5]], "relaxed_in": "r²SCAN", "starting_structure": "a calculated one from the Alexandria database"}, "ground_state": {"method": "r²SCAN", "program": "dft", "energy_above_hull_meV_per_atom": 70, "magnetic_order": "none"}, "notes_on_the_results": {"notes": ["At Hf, Rh1, Rh2 and Rh3, a coarser mesh of k-points may change the gradient by up to a quarter, or by 0.04 × 10²¹ V/m² where it is small.", "Where the asymmetry is near 1, Vzz's sign and axis say little."]}, "run_times": {"this_property": ["r²SCAN single point with electric field gradients, 2 runs (16 atoms): 21 s (378 k-points) and 48 s (780 k-points) on 16 vCPUs."]}}